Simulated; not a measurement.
{"formula": "Sc2RuAl3", "space_group": "P6_3/mmc", "property": "vacancy", "of": {"defect": "Sc vacancy", "charge": 0}, "method": {"name": "r²SCAN supercell, relaxed in a fixed cell", "program": "dft", "known_error": "In 25 pure metals the vacancy's energy was 0.3 eV from the measured one on average and up to 1.1 eV off; no alloy or metallic compound was checked, and of magnetic compounds only two oxides, whose O vacancies were 0.3 and 0.9 eV too high."}, "notes": ["It is in a ferromagnetic supercell of 48 atoms that repeats every 10.0 Å.", "In the compound the chemical potential of Sc is at most its element's, and wherever it is lower, the vacancy costs less by as much."], "caution": "The crystal's structure or ground state is in some doubt; see the notes after the results.", "values": {"formation_energy_with_its_atom_put_in_its_element_eV": 2.99, "the_same_with_no_atom_moved_eV": 3.3, "element_as": "hcp Sc (space group P6_3/mmc, ferromagnetic in r²SCAN, unlike the real metal; the moments lower that metal by about 40 meV per Sc atom)", "change_of_net_moment_muB": -2.1}, "structure": {"cell": {"a": 5.281, "c": 8.528}, "sites": [["Sc", "4f", "1/3", "2/3", 0.0546], ["Ru", "2a", 0, 0, 0], ["Al", "6h", 0.8353, 0.6706, 0.25]], "relaxed_in": "r²SCAN", "starting_structure": "a calculated one from the Materials Project"}, "ground_state": {"method": "r²SCAN", "program": "dft", "energy_above_hull_meV_per_atom": 0, "magnetic_order": "ferromagnetic", "kind_of_order_is_decided_in_this_method": false}, "notes_on_the_results": {"notes": ["Relaxing moves the nearest atoms: 9 Al by 0.01 Å outwards on average; 3 Ru by 0.12 Å outwards; 4 Sc by 0.13 Å inwards on average.", "A learned potential (PET-OMat) gave DFT its first guess, and found no other low minimum by pushing the atoms around this vacancy.", "The remaining notes are on the crystal's structure and ground state.", "The magnetic order is undecided, since the lowest states are too close to rank with confidence. DFT often gives a metal weak moments that the real one lacks, so this one's may not be real."]}, "run_times": {"this_property": ["The learned potential PET-OMat, relaxations of a supercell with a vacancy (47 atoms, 1 defect position): 26 s on 16 vCPUs (AMD EPYC).", "r²SCAN relaxation in a fixed cell, 2 runs (3×3×3 k-mesh, spin-polarised): 1.7 min (48 atoms, 4 steps) and 3.0 min (47 atoms, 6 steps) on 16 vCPUs (AMD EPYC).", "r²SCAN single point, 3 runs (spin-polarised): from 43 s (12 atoms, 864 k-points) to 13 min (47 atoms, 6×6×6 k-mesh) on 16 vCPUs, summing to 17 min.", "r²SCAN single point (12 atoms, 108 k-points, spin-polarised): 23 s on 4 vCPUs (AMD EPYC).", "Together these used 5.9 vCPU-hours.", "Its runs, timed or not, include those on the perfect crystal, but not any shared ones behind its element's energy."]}}